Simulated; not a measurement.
{"formula": "Ca2NiCuN", "space_group": "P4/mmm", "property": "Bader charges", "method": {"name": "r²SCAN, with Bader's analysis of the density", "program": "our DFT code", "known_error": "In our tests on over 100 crystals, our DFT code's and VASP's mean charges of an element differed by 0.01 e in the median, and by about 0.3 e at most, in perchlorates, where our DFT code's match a calculation with all the electrons."}, "notes": ["A Bader charge is not an oxidation state: in a salt it's usually smaller, and in an alloy it also counts how the atoms share the space.", "Our own script averages the atoms' charges, and gives any maximum of the density on a bond between two like atoms of a non-metal or metalloid to those atoms.", "Electrons between the atoms, as in an electride, count as an atom's unless the density has a maximum there."], "caution": "The crystal's structure or ground state is in some doubt; see the notes after the results.", "values": {"mean_charges_e": {"Ca": 1.36, "Ni": -0.05, "Cu": -1.1, "N": -1.56}, "mean_basin_volumes_Å3": {"Ca": 13.6, "Ni": 18.4, "Cu": 28.0, "N": 13.6}}, "structure": {"cell": {"a": 4.935, "c": 3.576}, "sites": [["Ca", "2e", 0, 0.5, 0.5], ["Ni", "1a", 0, 0, 0], ["Cu", "1c", 0.5, 0.5, 0], ["N", "1b", 0, 0, 0.5]], "relaxed_in": "r²SCAN", "starting_structure": "a calculated one from the Alexandria database"}, "ground_state": {"method": "r²SCAN", "program": "our DFT code", "energy_above_hull_meV_per_atom": 111, "magnetic_order": "antiferromagnetic"}, "notes_on_the_results": {"notes": ["The remaining notes are on the crystal's structure and ground state.", "DFT often gives a metal weak moments that the real one lacks, so this one's may not be real."]}, "run_times": {"this_property": ["Our DFT code, r²SCAN single point with Bader charges (10 atoms, 504 k-points, spin-polarised): 70 s on 4 vCPUs (Intel Xeon)."]}}